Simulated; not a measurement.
{"formula": "BaMgS2", "space_group": "Cmcm", "property": "electronic permittivity and Born charges", "method": {"name": "HSE06 perturbation theory, with the ions held, on the structure from r²SCAN+rVV10", "program": "dft", "known_error": "In our tests of HSE06 on 19 crystals without moments, the electronic permittivity was typically 2% from the measured one, and at worst 35% too low."}, "notes": ["The indices and the reflectance, at normal incidence, hold well below the gap and above the vibrations, and the polarisability is by Clausius and Mossotti's relation. A single permittivity is a mean over directions, and the single index and the reflectance follow from the mean electronic permittivity. The principal indices are listed lowest first, and the birefringence is their spread.", "Tensors have x along a and y in the plane of a and b, and a Born tensor is that of the atom at its site's listed position, with a row for each direction of the field. An element's sites are numbered in the structure's order.", "The remaining notes are on the crystal's structure and ground state.", "The gap in r²SCAN+rVV10 is typically 20 to 30% too narrow, by our tests."], "caution": "Some of these results are doubtful; see the notes after them.", "values": {"electronic_permittivity": 4.35, "refractive_index": 2.09, "principal_refractive_indices": [2.067, 2.093, 2.097], "birefringence": 0.03, "reflectance_below_the_gap": 0.124, "electronic_polarisability_Å3_per_formula_unit": 13.1, "electronic_permittivity_tensor": [[4.4, 0, 0], [0, 4.38, 0], [0, 0, 4.27]], "born_charges_e": [{"site": "Ba", "mean": 2.62, "tensor": [[2.71, 0, 0], [0, 2.7, 0], [0, 0, 2.46]]}, {"site": "Mg", "mean": 1.94, "tensor": [[1.97, 0, 0], [0, 2.02, 0], [0, 0, 1.82]]}, {"site": "S1", "mean": -2.28, "tensor": [[-2.0, 0, 0], [0, -2.31, -0.08], [0, -0.13, -2.52]]}, {"site": "S2", "mean": -2.28, "tensor": [[-2.68, 0, 0], [0, -2.41, 0], [0, 0, -1.76]]}]}, "structure": {"cell": {"a": 4.136, "b": 14.124, "c": 7.123}, "sites": [["Ba", "4c", 0, 0.3798, 0.25], ["Mg", "4c", 0, 0.1153, 0.25], ["S", "4a", 0, 0, 0], ["S", "4c", 0, 0.7077, 0.25]], "relaxed_in": "r²SCAN+rVV10", "starting_structure": "a calculated one, made by putting other elements into a structure from the Materials Project or the Crystallography Open Database and relaxing it with the learned potential PET-OMat"}, "ground_state": {"method": "r²SCAN+rVV10", "program": "dft", "energy_above_hull_meV_per_atom": 23, "magnetic_order": "none"}, "notes_on_the_results": {"notes": ["The structure's stability wasn't tested in HSE06. In r²SCAN+rVV10 a vibration at Γ is imaginary, at 35i cm⁻¹.", "The remaining notes are on the crystal's structure and ground state.", "Another structure of this formula, one from OQMD in space group Pmmn, lies 5 meV per atom below the crystal."]}, "run_times": {"this_property": ["HSE06 single point (8 atoms, 24 k-points): 9 s on 16 vCPUs (Intel Xeon).", "HSE06 DFPT permittivity and Born charges with their ground state (8 atoms, 24 k-points, further k-points of its own for the field's response): 86 s on 16 vCPUs (Intel Xeon).", "Together these used 25 vCPU-minutes."]}}